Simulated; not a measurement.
{"film": "amorphous In–Zn oxide (In:Zn = 1:1)", "defect": "an added water molecule", "method": "Plane-wave PAW DFT in our DFT code, at the one k-point (¼, ¼, ¼) and at the film's own fixed lattice. r²SCAN found the structures, with the middle of a smooth cutoff at 330 eV in the searches and then at 540 eV. HSE06, DD-PBE0 and HISS are single points at those structures, at 510 eV. DD-PBE0 has 1/ε∞ = 0.248 of exact exchange, by the film's calculated ε∞, and HISS is a double range-separated hybrid. An even number of electrons was relaxed without spin, and then tested for a lower magnetic state in r²SCAN, but not in the hybrids. \"HSE06, relaxed\" is no single point, but has each structure converged again in HSE06. At each charge DFT relaxed starting structures about the site. Where a first round of those gave a form of the wanted sort, with an even number of electrons, a learned potential proposed more. The lowest form of that sort was taken, which needn't be the lowest in the cell. Where hops were searched, it then settled, step by step, into any lower minimum that it reaches with its charge kept, either over less than 0.2 eV or, if that minimum is no hop away, by a way no higher than its lowest hop. The film wasn't annealed about it. Only the neutral molecule was searched, whole or split into two hydroxyls. For those, each H in turn was also tried on every O within 6 Å of the chosen one, so they needn't be neighbours. The first starts lay within about 3.5 Å of the chosen O, and were followed wherever they relaxed to. No dispersion correction was added, which would lower a molecule's energy in the film. Its turning and rattling are treated as harmonic vibrations, which is crude in a wide void. A formation energy counts from the free molecule at rest. A site that has no such form, as one that traps nothing, has no value. Two sites that lead to one form count once. Each quantity is over the sites that have it in all the methods shown, if there are at least four, and a method that lacks over a fifth of its sites isn't shown. Any groups are by the metals about the defect's anion, or for a level or a filling about the O that was taken out.", "film's_making": "The film is modelled by 7 cubic, periodic and stoichiometric cells of 162 atoms, with no surface and no hydrogen of their own. A learned potential cooled each from a melt, at 10 K/ps from 1,900 to 700 K, at no pressure. 5 more of this film's cells were dropped for beginning to crystallise. r²SCAN relaxed the cells to zero pressure, though a cube keeps a shear stress of about 1 GPa, and aged them: it put a vacancy (neutral, and +2) or a proton at each O, or a hydride beside each metal atom, relaxed, undid that and relaxed again, and kept any form that was over 0.04 eV lower with no O–O or metal–metal bond. A wider search can still find lower ones. A sputtered or ALD film isn't made so, and its structure may differ.", "known_errors": {"levels": "At 30 sites of ten such defects in three compositions, r²SCAN's search was repeated with up to twice the starts and other random shakes. Of their 55 forms, 51 kept their energy within 0.05 eV. The other four differed by 0.3 to 0.5 eV (20 to 35% of r²SCAN's mean gap), two each way, so a search can miss a lower form. In cells four times as large, relaxed again in r²SCAN at the lower cutoff and with no new search, 55 formation energies moved by 0.13 eV, and 39 levels by 0.12 (root mean squares; both about 9% of that gap). Those of charged added O, of two holes and of two trapped electrons moved by up to 0.5. At the same structures, 16 r²SCAN levels differed in VASP by 0.04 eV, and 47 formation energies by 0.08 (root mean squares; 3 and 6% of that gap)."}, "lab_check": {"levels": "No energy or level of this defect in an amorphous film was compared with a measurement, so those and their trends with composition are unchecked. In crystals, the enthalpies of making Zn(OH)₂, GaOOH and In(OH)₃ from their metals' oxides and water vapour were compared with measured ones, at 298 K and with r²SCAN's harmonic modes. HSE06's were 20% off (0.14 eV for each H₂O; a root mean square), within our bar of 0.2 eV, DD-PBE0's 19%, HISS's 18% and r²SCAN's 6%. HSE06's changes between metals were off by 97% of the measured changes (0.2 eV), which misses our bar of 50%, mostly as it binds GaOOH's water too weakly. The other hybrids' were about as far off, and r²SCAN's by 25%."}, "density_g/cm³": 6.32, "sites": "7 in 7 cells, each an O that was chosen beside its cell's widest void", "mean_gap_eV": {"r²SCAN": 0.9, "HSE06": 1.97, "DD-PBE0": 2.64, "HISS": 2.86, "HSE06, relaxed": 2.04}, "the formation energy at charge 0, as two hydroxyls, in eV": {"sites": 7, "mean": {"r²SCAN": -1.19, "HSE06": -0.89, "DD-PBE0": -0.91, "HISS": -1.1, "HSE06, relaxed": -0.88}, "standard_deviation": {"r²SCAN": 0.32, "HSE06": 0.33, "DD-PBE0": 0.33, "HISS": 0.41, "HSE06, relaxed": 0.33}, "least": {"r²SCAN": -1.8, "HSE06": -1.49, "DD-PBE0": -1.51, "HISS": -1.75, "HSE06, relaxed": -1.48}, "most": {"r²SCAN": -0.83, "HSE06": -0.58, "DD-PBE0": -0.6, "HISS": -0.53, "HSE06, relaxed": -0.57}}, "the formation energy at charge 0, as a whole molecule, in eV": {"sites": 7, "mean": {"r²SCAN": -0.53, "HSE06": -0.22, "DD-PBE0": -0.24, "HISS": -0.35, "HSE06, relaxed": -0.22}, "standard_deviation": {"r²SCAN": 0.3, "HSE06": 0.33, "DD-PBE0": 0.32, "HISS": 0.34, "HSE06, relaxed": 0.32}, "least": {"r²SCAN": -0.86, "HSE06": -0.57, "DD-PBE0": -0.59, "HISS": -0.76, "HSE06, relaxed": -0.58}, "most": {"r²SCAN": -0.09, "HSE06": 0.27, "DD-PBE0": 0.25, "HISS": 0.13, "HSE06, relaxed": 0.26}}, "the energy of the lowest two hydroxyls over the lowest whole molecule's, in eV": {"sites": 7, "mean": {"r²SCAN": -0.65, "HSE06": -0.66, "DD-PBE0": -0.67, "HISS": -0.74, "HSE06, relaxed": -0.65}, "standard_deviation": {"r²SCAN": 0.43, "HSE06": 0.46, "DD-PBE0": 0.46, "HISS": 0.56, "HSE06, relaxed": 0.44}, "least": {"r²SCAN": -1.57, "HSE06": -1.6, "DD-PBE0": -1.61, "HISS": -1.77, "HSE06, relaxed": -1.56}, "most": {"r²SCAN": -0.32, "HSE06": -0.18, "DD-PBE0": -0.19, "HISS": 0.02, "HSE06, relaxed": -0.19}}}